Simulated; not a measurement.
{"series": "Capture at the levels of Al_Zr in Hf₀.₅Zr₀.₅O₂ in hafnia's polar orthorhombic form, with Hf and Zr in alternate (001) planes", "what_changes": "the charge", "about": "These values are gathered from the members' own records, and the series may have further members that aren't given here. A pair of members is compared in the methods that have both. The methods disagree on it if two put it in opposite orders, each by more than any stated margin, and it's otherwise too close to tell if one is within that margin. Signs are counted likewise. A percentage is null where the mean size is within the margin. Agreement between methods doesn't show that they're right.", "quantities": [{"quantity": "the level above the valence band, in eV", "methods_and_checks": ["DFT, in supercells of 120 to 224 sites, with the screened hybrid HSE06, r²SCAN with 1/ε∞ of exact exchange (DD-r²SCAN), the middle-range hybrid HISS and plain r²SCAN. Each has its own band edges and its own curves, along the line between the two charges' minima. A small v is a vacancy. HSE06's levels passed their lab check, missing 55 measured ones, mostly in Si, Ge and GaN, by 0.13 eV on average (10% of the gap), while HISS's and r²SCAN's failed it. HSE06's differences within a host missed by 0.14 eV, nearly their own mean size, its only three in oxides were about 0.4 eV too shallow, and no gate oxide or silicon nitride was checked."], "members": [{"member": "(+1/0)", "note": "Its own record has further notes. It's outside the gap in r²SCAN. The search for starts, in HSE06 or r²SCAN, met a state well under its own lowest Al_Zr(+1), at this charge or another, in which the host had rearranged further or another defect had formed. That state wasn't taken as a start. The search for starts, in HSE06 or r²SCAN, met a state well under its own lowest Al_Zr(0), at this charge or another, in which the host had rearranged further or another defect had formed. That state wasn't taken as a start.", "HSE06": 0.54, "DD-r²SCAN": 0.95, "HISS": 1.06, "r²SCAN": -0.1}, {"member": "(0/-1)", "note": "Its own record has further notes. The search for starts, in HSE06 or r²SCAN, met a state well under its own lowest Al_Zr(0), at this charge or another, in which the host had rearranged further or another defect had formed. That state wasn't taken as a start.", "HSE06": 1.03, "DD-r²SCAN": 1.46, "HISS": 1.6, "r²SCAN": 0.36}], "agreement": {"margin": 0.03, "all methods": {"on_each_pair's_order": {"disagree": 0}}, "DD-r²SCAN against HSE06": {"on_each_member's_sign": {"agree": 2, "disagree": 0}, "on_each_pair's_order": {"disagree": 0}, "mean_difference": 0.42, "mean_absolute_difference_as_percent_of_the_mean_size": 53.5, "mean_absolute_difference_in_changes_between_members_as_percent_of_their_mean_size": 4.1}, "HISS against HSE06": {"on_each_member's_sign": {"agree": 2, "disagree": 0}, "on_each_pair's_order": {"disagree": 0}, "mean_difference": 0.545, "mean_absolute_difference_as_percent_of_the_mean_size": 69.4, "mean_absolute_difference_in_changes_between_members_as_percent_of_their_mean_size": 10.2}, "r²SCAN against HSE06": {"on_each_pair's_order": {"disagree": 0}, "mean_difference": -0.655, "mean_absolute_difference_as_percent_of_the_mean_size": 83.4, "mean_absolute_difference_in_changes_between_members_as_percent_of_their_mean_size": 6.1}}}, {"quantity": "the mean of the two charges' relaxation energies, in eV", "methods_and_checks": ["DFT, in supercells of 120 to 224 sites, with the screened hybrid HSE06, r²SCAN with 1/ε∞ of exact exchange (DD-r²SCAN), the middle-range hybrid HISS and plain r²SCAN. Each has its own band edges and its own curves, along the line between the two charges' minima. A small v is a vacancy. These missed their lab check: 20 in HSE06, mostly in GaN, were too large by 0.17 eV on average (53% of their mean), as an offset and not a factor, though changes within a host were good to 28%."], "members": [{"member": "(+1/0)", "note": "Its own record has further notes. HSE06's, DD-r²SCAN's and r²SCAN's rest on an extended curve.", "HSE06": 1.18, "DD-r²SCAN": 1.29, "HISS": 1.43}, {"member": "(0/-1)", "note": "Its own record has further notes. HSE06's and r²SCAN's rest on an extended curve.", "HSE06": 1.4, "DD-r²SCAN": 1.46, "HISS": 1.6, "r²SCAN": 1.15}]}, {"quantity": "the classical barrier to capturing a hole, in eV, where the level is in the gap and the curves give one under 2.5", "methods_and_checks": ["DFT, in supercells of 120 to 224 sites, with the screened hybrid HSE06, r²SCAN with 1/ε∞ of exact exchange (DD-r²SCAN), the middle-range hybrid HISS and plain r²SCAN. Each has its own band edges and its own curves, along the line between the two charges' minima. A small v is a vacancy. These missed their lab check: half of 16 in HSE06 were 0.12 to 2.3 eV where the measured activation energy is under 0.09, so a high one doesn't show that the real capture is slow."], "members": [{"member": "(+1/0)", "note": "Its own record has further notes. HSE06's and DD-r²SCAN's rest on an extended curve.", "HSE06": 0.08, "DD-r²SCAN": 0.02, "HISS": 0.02}, {"member": "(0/-1)", "note": "Its own record has further notes. HSE06's, DD-r²SCAN's and r²SCAN's rest on an extended curve.", "HSE06": 0.02, "DD-r²SCAN": 0.0, "HISS": 0.0}]}]}